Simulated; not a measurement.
{"formula": "GaAl4", "space_group": "I4/mmm", "property": "plasma frequency and Fermi velocity", "method": {"name": "r²SCAN", "program": "The DFT code and BoltzTraP2 26.3.1", "known_error": "In our tests on 28 metals, its plasma frequencies missed the measured ones by 13% in the median and were mostly too high, most of all in the magnets Fe and FeSn, at 1.7 and 2.6 times the measured."}, "notes": ["BoltzTraP2 interpolated the bands from 1596 irreducible k-points. The sums over the Fermi surface are at 300 K, without spin–orbit coupling. The plasma frequency is Drude's, unscreened. All electrons are taken to have one mean free path λ, which isn't calculated. Correlations that make electrons heavier are left out."], "values": {"plasma_frequency_eV": 11.49, "rms_fermi_velocity_1e5_m_per_s": 15.1, "resistivity_times_mean_free_path_1e-16_ohm_m2": 5.96, "lowest_plasma_frequency_eV": 11.4, "highest_plasma_frequency_eV": 11.54, "resistivity_times_mean_free_path_along_best_axis_1e-16_ohm_m2": 5.91, "resistivity_times_mean_free_path_along_worst_axis_1e-16_ohm_m2": 6.06}, "structure": {"cell": {"a": 2.865, "c": 19.669}, "sites": [["Ga", "2a", 0, 0, 0], ["Al", "4e", 0, 0, 0.2004], ["Al", "4e", 0, 0, 0.3984]], "relaxed_in": "r²SCAN", "starting_structure": "a calculated one from the Alexandria database"}, "ground_state": {"method": "r²SCAN", "program": "dft", "energy_above_hull_meV_per_atom": 37, "magnetic_order": "none"}, "notes_on_the_results": {"notes": ["The plasma frequency is 11.54 eV in the ab plane and 11.40 along c, with a root mean square of 11.49. On their own k-mesh, these sums have 0.36 states per eV and atom at the Fermi level.", "The resistivity times λ is 5.91 × 10⁻¹⁶ Ω m² in the ab plane and 6.06 along c, with a harmonic mean of 5.96."]}, "run_times": {"this_property": ["r²SCAN single point with band energies, 5 runs (5 atoms, 675 k-points): from 7 s to 15 s (both of those: bands at 320 k-points) on 4 vCPUs (AMD EPYC), summing to 50 s.", "r²SCAN single point with band energies, 2 runs (5 atoms, 675 k-points): 7 s (bands at 572 k-points) and 9 s (bands at 1,596 k-points) on 16 vCPUs (AMD EPYC).", "BoltzTraP2, band interpolation and Boltzmann transport, 4 runs (5 atoms, 7 bands): from 10 s (572 irreducible k-points) to 38 s (1,596 irreducible k-points) on 4 vCPUs (AMD EPYC), summing to 71 s.", "Together these used 12 vCPU-minutes."]}}